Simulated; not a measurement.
{"formula": "RbPbMoO5", "space_group": "C2/c", "property": "relaxed structure and formation energy", "method": {"name": "r²SCAN", "program": "dft", "known_error": "On oxides and halides in our tests, it missed measured formation enthalpies by 0.07 eV per atom and volumes by 1% on average. Its competing phases and elements may have used any of our builds. Put on one zero, their energies agreed within 0.13 meV per atom in nine of ten, but about one magnetic run in fifty ended in another state."}, "notes": ["A learned potential took the relaxation's first steps, and DFT finished it. No distortion of lower symmetry was looked for, except any that an order of spins or orbitals brings, so the crystal may be unstable against one.", "The hull is built from a list of measured and predicted phases of these elements, in the same method. Most of those were relaxed by a learned potential and then loosely by DFT, which in a few left the potential's cell as it was.", "In our tests the cohesive energies of 22 transition metals missed by 0.4 eV per atom on average, and a compound carries its elements' errors in proportion.", "Without spin–orbit coupling, which lowers free atoms of Tl, Pb, Bi and Po, the cohesive energy is too high.", "A label such as O1 counts that element's sites, in the structure's order.", "The formation energy is relative to bcc Rb, fcc Pb, bcc Mo and O₂ molecules.", "Our list of phases has no other structure of this formula, so none was compared."], "caution": "Some of these results are doubtful; see the notes after them.", "structure": {"cell": {"a": 7.783, "b": 10.48, "c": 8.073, "beta": 113.58}, "sites": [["Rb", "4e", 0, 0.3285, 0.25], ["Pb", "4a", 0, 0, 0], ["Mo", "4e", 0, 0.6858, 0.25], ["O", "4e", 0, 0.0573, 0.25], ["O", "8f", 0.0967, 0.2177, 0.6276], ["O", "8f", 0.1734, 0.414, 0.9042]], "relaxed_in": "r²SCAN", "before_relaxation": {"source": "a calculated one from the Alexandria database", "space_group": "C2/c", "cell": {"a": 7.952, "b": 10.616, "c": 8.192, "beta": 113.4}, "sites": [["Rb", "4e", 0, 0.3264, 0.25], ["Pb", "4a", 0, 0, 0], ["Mo", "4e", 0, 0.6843, 0.25], ["O", "4e", 0, 0.0553, 0.25], ["O", "8f", 0.0929, 0.2189, 0.6238], ["O", "8f", 0.1742, 0.4163, 0.9006]]}}, "values": {"formation_energy_eV_per_atom": -1.837, "energy_above_hull_meV_per_atom": 79, "cohesive_energy_eV_per_atom": 4.76, "band_gap_eV": 0.0, "states_at_fermi_level_per_eV_per_atom": null, "unenhanced_sommerfeld_coefficient_mJ_per_K2_per_mol_of_atoms": null, "density_g_per_cm3": 5.16, "volume_Å3_per_atom": 18.86, "magnetic_order": "none", "formation_energy_with_spin_orbit_eV_per_atom": -1.8, "band_gap_with_spin_orbit_eV": 0.0, "states_at_fermi_level_with_spin_orbit_per_eV_per_atom": null, "dimensions_of_bonding": 3, "is_polar": false, "nearest_neighbours_Å": {"Mo–O": 1.77, "Pb–O": 2.11, "Rb–O": 2.84}, "neighbours": {"Rb": "9 O (7 at 2.84 to 3.06 and 2 at 3.67 Å) [2 more O at 4.12 Å]", "Pb": "6 O (2 at 2.11, 2 at 2.49 and 2 at 2.51 Å, the nearest two 180° apart)", "Mo": "4 O (2 at 1.77 and 2 at 1.78 Å) [MoO₄ tetrahedron]", "O1": "2 Pb at 2.11 Å (147° apart) and 1 Rb at 2.84 Å", "O2": "1 Mo at 1.78 Å, 1 Pb at 2.49 Å (Mo–O–Pb 129°) and 2 Rb at 2.93 and 3.06 Å", "O3": "1 Mo at 1.77 Å, 1 Pb at 2.51 Å (Mo–O–Pb 145°) and 2 Rb at 3.05 and 3.67 Å"}, "shortest_distances_of_other_pairs_Å": {"Rb–Mo": 3.75, "Pb–Mo": 3.86, "Rb–Pb": 3.99}, "lowest_mixture_of_other_formulas": [{"formula": "Rb2MoO4", "space_group": "C2/m", "share_of_atoms": 0.438, "formation_energy_eV_per_atom": -2.275, "structure_is_from": "the Materials Project"}, {"formula": "PbMoO4", "space_group": "I4_1/a", "share_of_atoms": 0.375, "formation_energy_eV_per_atom": -1.974, "structure_is_from": "the Materials Project"}, {"formula": "PbO2", "space_group": "P4_2/mnm", "share_of_atoms": 0.188, "formation_energy_eV_per_atom": -0.964, "structure_is_from": "the Materials Project"}], "energy_above_that_mixture_meV_per_atom": 79}, "notes_on_the_results": {"notes": ["The values with spin–orbit coupling rest on a further run, with no atom moved. All the others leave it out. In our tests on four compounds of Pb, formation energies lay 0.12 eV per atom below measured enthalpies on average without the coupling, and 0.03 below with it. Its states at the Fermi level have no value with spin–orbit coupling, since the further runs, on their own k-points, don't agree well enough with the ground state.", "Through its 6 O, Pb shares corners with 2 Pb (Pb–O–Pb 147°) and 4 Mo. Through its 4 O, Mo shares corners with 4 Pb. That count leaves out Rb.", "No lower state came from starting with parallel or opposed spins. The first, coarse run had moments, which died in the relaxation.", "It has no gap, as the valence and conduction bands overlap, by at least 0.04 eV.", "With spin–orbit coupling it has no gap, as the valence and conduction bands overlap by at least 0.03 eV. Without it there is none, as they overlap by at least 0.04 eV. The two overlaps come from different k-points, so a change in them needn't all be the coupling's.", "Its bands, in r²SCAN, touch or overlap only slightly, and that functional can close a real gap.", "No value is given for the states at the Fermi level or the Sommerfeld coefficient, since the k-mesh may be too coarse for them."]}, "run_times": {"relaxation_and_ground_state": ["The learned potential PET-MAD, first guess at the structure, which DFT may not use (16 atoms): 16 s on 4 vCPUs (AMD EPYC).", "r²SCAN single point, 4 runs (16 atoms): from 13 s (84 k-points, light settings) to 19 s (36 k-points, spin-polarised) on 4 vCPUs, summing to 59 s.", "r²SCAN single point, 8 runs: from 6 s (16 atoms, 84 k-points, spin-polarised, light settings) to 43 s (32 atoms, 48 k-points, spin-polarised, light settings) on 16 vCPUs, summing to 2.5 min.", "r²SCAN relaxation, 2 runs (16 atoms, 144 k-points, spin-polarised, 6 steps): 26 to 33 s each on 16 vCPUs (Intel Xeon).", "r²SCAN single point with band energies, 2 runs (16 atoms, 180 k-points): 9 s (bands at 45 k-points) and 18 s (bands at 227 k-points) on 16 vCPUs.", "r²SCAN single point with density of states (16 atoms, 84 k-points, 672-point k-mesh for the density of states): 26 s on 16 vCPUs (Intel Xeon).", "r²SCAN+SOC single point with density of states (16 atoms, 84 k-points, 672-point k-mesh for the density of states): 66 s on 16 vCPUs (Intel Xeon).", "r²SCAN+SOC single point with band energies (16 atoms, 84 k-points, bands at 10 k-points): 25 s on 16 vCPUs (Intel Xeon).", "Together these used 1.7 vCPU-hours."]}}